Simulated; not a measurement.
{"formula": "NiPd6Ag", "space_group": "P4/mmm", "property": "a calculation that gave no result", "of": {"calculation": "small strains"}, "method": {"name": "small strains, for the crystal as relaxed in r²SCAN", "program": "The DFT code for the ground state"}, "notes": ["The remaining notes are on the crystal's structure and ground state.", "r²SCAN can give a metal moments that are too large, or that the real one lacks, and can choose the wrong order."], "structure": {"cell": {"a": 3.911, "c": 7.716}, "sites": [["Ni", "1a", 0, 0, 0], ["Pd", "1c", 0.5, 0.5, 0], ["Pd", "1d", 0.5, 0.5, 0.5], ["Pd", "4i", 0, 0.5, 0.2378], ["Ag", "1b", 0, 0, 0.5]], "relaxed_in": "r²SCAN", "starting_structure": "a calculated one from the Alexandria database"}, "ground_state": {"method": "r²SCAN", "program": "dft", "energy_above_hull_meV_per_atom": 33, "magnetic_order": "ferromagnetic"}, "notes_on_the_results": {"notes": ["A strained cell's electrons did not reach self-consistency."]}, "run_times": {"this_calculation": ["r²SCAN relaxation in a fixed cell for the elastic constants, 3 runs (8 atoms, 2,601 k-points, spin-polarised): from 42 s (3 steps) to 2.4 min (4 steps) on 16 vCPUs, summing to 4.7 min.", "r²SCAN relaxation in a fixed cell for the elastic constants, 4 runs (8 atoms, 2,601 k-points, spin-polarised): from 87 s (2 steps) to 20 min (5 steps) on 16 vCPUs, summing to 40 min.", "r²SCAN relaxation in a fixed cell for the elastic constants, with its SCF unconverged, 4 runs (8 atoms, 2,601 k-points, spin-polarised): 4.8 to 21 min each on 16 vCPUs, summing to 42 min.", "Together these used 23 vCPU-hours."]}}